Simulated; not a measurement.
{"formula": "Mg2Cu2Ge", "space_group": "C2/c", "property": "Bader charges", "method": {"name": "r²SCAN, with Bader's analysis of the density", "program": "our DFT code", "known_error": "In our tests on over 100 crystals, our DFT code's and VASP's mean charges of an element differed by 0.01 e in the median, and by about 0.3 e at most, in perchlorates, where our DFT code's match a calculation with all the electrons."}, "notes": ["A Bader charge is not an oxidation state: in a salt it's usually smaller, and in an alloy it also counts how the atoms share the space.", "Our own script averages the atoms' charges, and gives any maximum of the density on a bond between two like atoms of a non-metal or metalloid to those atoms.", "Electrons between the atoms, as in an electride, count as an atom's unless the density has a maximum there."], "values": {"mean_charges_e": {"Mg": 1.58, "Cu": -0.88, "Ge": -1.39}, "mean_basin_volumes_Å3": {"Mg": 6.2, "Cu": 20.0, "Ge": 27.0}}, "structure": {"cell": {"a": 8.827, "b": 5.764, "c": 6.662, "beta": 110.29}, "sites": [["Mg", "8f", 0.1669, 0.0838, 0.1522], ["Cu", "8f", 0.1079, 0.3437, 0.4551], ["Ge", "4e", 0, 0.6996, 0.25]], "relaxed_in": "r²SCAN", "starting_structure": "a calculated one from the Alexandria database"}, "ground_state": {"method": "r²SCAN", "program": "our DFT code", "energy_above_hull_meV_per_atom": 95, "magnetic_order": "none"}, "run_times": {"this_property": ["Our DFT code, r²SCAN single point with Bader charges (10 atoms, 588 k-points): 17 s on 16 vCPUs (AMD EPYC)."]}}